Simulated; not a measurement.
{"formula": "Pd7SnGe2", "space_group": "I4/mmm", "property": "relaxed structure and formation energy", "method": {"name": "r²SCAN", "program": "dft", "known_error": "On alloys and other crystals with few anions or none in our tests, it missed measured formation enthalpies by 0.05 eV per atom and volumes by 1.5% on average. Its competing phases and elements may have used any of our builds. Put on one zero, their energies agreed within 0.13 meV per atom in nine of ten, but about one magnetic run in fifty ended in another state."}, "notes": ["A learned potential took the relaxation's first steps, and DFT finished it. No distortion of lower symmetry was looked for, except any that an order of spins or orbitals brings, so the crystal may be unstable against one.", "The values with spin–orbit coupling rest on a further run, with no atom moved. All the others leave it out.", "The hull is built from a list of measured and predicted phases of these elements, in the same method. Most of those were relaxed by a learned potential and then loosely by DFT, which in a few left the potential's cell as it was.", "In our tests the cohesive energies of 22 transition metals missed by 0.4 eV per atom on average, and a compound carries its elements' errors in proportion.", "The states at the Fermi level are averaged over about 0.1 eV.", "A label such as Pd1 counts that element's sites, in the structure's order.", "The formation energy is relative to fcc Pd (ferromagnetic in r²SCAN, unlike the real metal; the moments lower that metal by about 10 meV per Pd atom), grey Sn and diamond Ge.", "Our list of phases has no other structure of this formula, so none was compared.", "r²SCAN puts grey tin, the reference for Sn, about 0.1 eV per atom too far below white tin, the metal (against the real difference in Mehl et al., arXiv:2010.07168). So a metal's formation energy can be about 0.1 eV too high for each Sn atom, as our fit to measured intermetallics also finds, with a wide scatter. That changes its energy above the hull only where elemental Sn is a competing phase."], "values": {"formation_energy_eV_per_atom": -0.492, "energy_above_hull_meV_per_atom": 30, "cohesive_energy_eV_per_atom": 4.46, "band_gap_eV": 0.0, "states_at_fermi_level_per_eV_per_atom": 0.3, "unenhanced_sommerfeld_coefficient_mJ_per_K2_per_mol_of_atoms": 0.7, "density_g_per_cm3": 10.34, "volume_Å3_per_atom": 16.2, "magnetic_order": "none", "formation_energy_with_spin_orbit_eV_per_atom": -0.487, "band_gap_with_spin_orbit_eV": 0.0, "states_at_fermi_level_with_spin_orbit_per_eV_per_atom": 0.3, "dimensions_of_bonding": 3, "is_polar": false, "nearest_neighbours_Å": {"Pd–Ge": 2.49, "Pd–Pd": 2.85, "Pd–Sn": 2.85}, "neighbours": {"Pd1": "8 Pd at 2.85 Å and 4 Sn at 2.85 Å [cuboctahedron]", "Pd2": "4 Ge at 2.53 Å and 6 Pd (4 at 2.85 and 2 at 2.98 Å)", "Pd3": "2 Ge at 2.49 Å (108° apart), 7 Pd (6 at 2.85 and 1 at 2.98 Å) and 2 Sn at 2.85 Å", "Sn": "12 Pd at 2.85 Å [cuboctahedron]", "Ge": "8 Pd (4 at 2.49 and 4 at 2.53 Å) [cube]"}, "lowest_mixture_of_other_formulas": [{"formula": "Pd5SnGe", "space_group": "P4/mmm", "share_of_atoms": 0.7, "formation_energy_eV_per_atom": -0.523, "structure_is_by_analogy": true}, {"formula": "Pd2Ge", "space_group": "P-62m", "share_of_atoms": 0.3, "formation_energy_eV_per_atom": -0.522, "structure_is_from": "the Materials Project"}], "energy_above_that_mixture_meV_per_atom": 30}, "structure": {"cell": {"a": 4.028, "c": 19.969}, "sites": [["Pd", "2a", 0, 0, 0], ["Pd", "4d", 0, 0.5, 0.25], ["Pd", "8g", 0, 0.5, 0.1008], ["Sn", "2b", 0, 0, 0.5], ["Ge", "4e", 0, 0, 0.1737]], "relaxed_in": "r²SCAN", "before_relaxation": {"source": "a calculated one from the Alexandria database", "space_group": "I4/mmm", "cell": {"a": 4.066, "c": 20.14}, "sites": [["Pd", "2a", 0, 0, 0], ["Pd", "4d", 0, 0.5, 0.25], ["Pd", "8g", 0, 0.5, 0.1006], ["Sn", "2b", 0, 0, 0.5], ["Ge", "4e", 0, 0, 0.1737]]}}, "notes_on_the_results": {"notes": ["No lower state came from starting with parallel spins.", "Its electrons could fill whole bands, but these overlap the next by at least 1.39 eV."]}, "run_times": {"relaxation_and_ground_state": ["The learned potential PET-MAD, first guess at the structure, which DFT may not use (10 atoms): 13 s on 4 vCPUs (Intel Xeon).", "r²SCAN single point, 5 runs (10 atoms): from 7 s (243 k-points, light settings) to 16 s (576 k-points) on 4 vCPUs (AMD EPYC), summing to 57 s.", "r²SCAN relaxation (10 atoms, 243 k-points, 4 steps): 18 s on 4 vCPUs (AMD EPYC).", "r²SCAN relaxation (10 atoms, 576 k-points, 4 steps): 10 s on 16 vCPUs (AMD EPYC).", "r²SCAN single point with band energies (10 atoms, 288 k-points, bands at 157 k-points): 11 s on 16 vCPUs (AMD EPYC).", "r²SCAN single point with density of states (10 atoms, 147 k-points, 1,176-point k-mesh for the density of states): 22 s on 4 vCPUs (AMD EPYC).", "r²SCAN+SOC single point with density of states (10 atoms, 147 k-points, 1,176-point k-mesh for the density of states): 16 s on 16 vCPUs (AMD EPYC).", "Together these used 17 vCPU-minutes."]}}